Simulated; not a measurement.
{"formula": "Sc6MgRh5", "space_group": "Immm", "property": "orbital make-up of the electronic states", "method": {"name": "r²SCAN, with Löwdin's projections of the states", "program": "our DFT code", "known_error": "In our tests on 61 crystals, our DFT code and VASP agreed within 0.05 eV on a centre and 1 point on a share nine times in ten, but another choice of orbitals often changes a share by 10 to 60% of itself, and typically moves a centre by 0.1 eV, or by 0.3 for an early metal's d and 0.7 for a metal's p."}, "notes": ["Our DFT code projects the states on free atoms' orbitals, made orthogonal by Löwdin's method, and our own script averages over energy, so counts and shares are approximate.", "A shell's centre is the mean energy of the middle 80% of its filled states, over all its element's atoms, and its marks are the means around their 10% and 90% points. Its count includes its share of the bonds, so a formally empty shell has one too.", "Energies are from the Fermi level, and states are counted down to −12 eV, or −17 for Sc 3d. A shell may have gaps between its marks, so its centre is a mean and needn't be a level. Weight in a distant band can pull a mark far out, and the centre too.", "Densities of states are of both spins, and are converged to about 5%, except beside narrow peaks and in dips. Those at the Fermi level are averaged over about 0.1 eV, so beside a steep edge they take in its tail.", "The rest of the states lies in shells that aren't named, such as most elements' outer s, or in no orbital, as between the atoms. Most metals' empty p shells aren't projected on, so their neighbours' counts and shares take in part of that weight.", "The d shell of Sc is wide enough to take in part of the neighbours' states, so its weight in the filled states and at the Fermi level can be too high."], "structure": {"cell": {"a": 4.588, "b": 6.522, "c": 13.835}, "sites": [["Sc", "4g", 0, 0.2644, 0], ["Sc", "8l", 0, 0.2434, 0.328], ["Mg", "2b", 0, 0.5, 0.5], ["Rh", "2c", 0.5, 0.5, 0], ["Rh", "4i", 0, 0, 0.1625], ["Rh", "4j", 0.5, 0, 0.3325]], "relaxed_in": "r²SCAN", "starting_structure": "a calculated one from the Alexandria database"}, "values": {"filled_shells": {"Sc 3d": {"electrons_per_atom": 1.8, "centre_eV": -2.32, "lower_mark_eV": -3.9, "upper_mark_eV": -0.4}, "Rh 4d": {"electrons_per_atom": 8.4, "centre_eV": -2.8, "lower_mark_eV": -3.9, "upper_mark_eV": -1.8}}, "states_at_the_fermi_level_per_eV_per_atom": 0.44, "mean_states_per_eV_per_atom_in_ranges_from_the_fermi_level": {"−1.5 to 0 eV": 0.46, "−0.3 to 0 eV": 0.51, "0 to 0.3 eV": 0.38, "0 to 1.5 eV": 0.76}, "shares_at_the_fermi_level_percent": {"Sc 3d": 47, "Rh 4d": 21, "the rest": 32}, "states_at_the_fermi_level_per_eV_per_atom_of_its_element": {"Sc 3d": 0.41, "Rh 4d": 0.22}}, "ground_state": {"method": "r²SCAN", "program": "our DFT code", "energy_above_hull_meV_per_atom": 29, "magnetic_order": "none"}, "notes_on_the_results": {"notes": ["Within 1.5 eV of the Fermi level the density of states, per eV and atom and averaged over about 0.1 eV, is highest (1.32) at the upper end of that range. Within 1.5 eV of the Fermi level it is lowest (0.35) at +0.25 eV."]}, "run_times": {"this_property": ["Our DFT code, r²SCAN single point with density of states (12 atoms, 8×8×8 k-mesh, 15×15×15 k-mesh for the density of states): 72 s on 16 vCPUs (AMD EPYC)."]}}